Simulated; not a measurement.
{"material": "amorphous Ge₄₀As₁₃S₃₁Te₁₆", "nominal_atomic_percent": {"As": 13.0, "Ge": 40.0, "S": 31.0, "Te": 16.0}, "how_its_cells_were_made": "A learned potential (a NEP) cooled 6 melts of about 100 atoms (starting temperature 1200 K) at 0.7 K/ps, under 0.3 GPa, and another, PET-MAD, annealed them. VASP, in r²SCAN+rVV10 without spin, then relaxed each glass's atoms and volume at 0 K. The melts were cooled under a load, which was chosen to bring six trial glasses near their measured densities. So fast a quench leaves more disorder than a real glass has, and the composition may really crystallise or unmix.", "cells": 6, "density": {"method": "The volume that VASP's r²SCAN+rVV10 gave after the learned potential's quench.", "known_error": "It was about 4% under the measured density in 32 chalcogenide glasses and films.", "g_per_cm3": 4.29}, "thermal_conductivity": {"method": "Calculated by the harmonic theory of Allen and Feldman, in r²SCAN+rVV10 without spin, by our plane-wave PAW DFT code. That relaxed each cell's atoms again at its volume, to 0.003 eV/Å, and found its force constants by perturbation theory, at 300 eV and Γ. They were interpolated to 4×4×4 wavevectors, with the long-ranged forces of the Born charges. Those forces are left out in cells 1, 3, 4 and 6, where the filled and empty levels at that k-point, which may be a defect's, lie within 0.5 eV, and the levels there are smeared by 0.05 eV. A mode's diffusivity sums its couplings to the others by the heat flux, and we gave that sum's delta function a Gaussian's standard deviation of 0.46 to 0.51 meV, which is four spacings of the lower half of the modes. The modes have Bose–Einstein statistics, and the structure is frozen at every temperature. Anharmonicity, the long free paths of sound waves, any electrons' heat and a film's interfaces are left out.", "known_error": "It usually reads low, and it failed its check on changes. For about 35 chalcogenide glasses and films at room temperature, it gave a median of about 0.75 of the measured value, and 0.6 to 1.15 for eight in ten. Most bulk selenides read about 0.7, as did Ge₂Sb₂Te₅, the best-measured film, while one laboratory's films and two Te-rich glasses mostly read high. It followed the changes among bulk Ge–Ga–Se glasses, but among like tellurides it did worse than assuming none. Other temperatures are unchecked, and many such glasses soften or crystallise below 600 K.", "numerical_tests": "In tests on about ten chalcogenide cells, another k-point moved the value at 300 K by up to 4%, and the recommended 500 eV by about 1% at most. Leaving out the Born charges' forces lowered it by 2 to 6%. VASP's force constants, with our own sum, gave 7% more in one cell. Twice the atoms moved GeSe₂'s by −1 ± 3%.", "at_300_k_w_per_m_k": 0.185, "its_standard_error_over_the_cells": 0.004, "by_cell_at_300_k_w_per_m_k": {"1": 0.201, "2": 0.191, "3": 0.186, "4": 0.171, "5": 0.177, "6": 0.183}, "thermal_diffusivity_at_300_k_mm2_per_s": 0.129, "by_temperature_w_per_m_k": {"100 K": 0.162, "150 K": 0.175, "200 K": 0.18, "250 K": 0.183, "300 K": 0.185, "400 K": 0.187, "500 K": 0.187, "600 K": 0.188}}, "minimum_thermal_conductivity": {"method": "Cahill and Pohl's formula, for comparison, with the speeds of sound from Voigt's averages of VASP's r²SCAN+rVV10 elastic constants. For those a learned potential proposed how the ions follow a strain.", "known_error": "It reads high. For about 35 chalcogenides, the value at 300 K was a median 1.3 times the measured one, and 1.1 to 2.1 for eight in ten. Such cells' Young's moduli average about 14% under the measured ones, so the speeds are probably a little low.", "longitudinal_and_transverse_speeds_km_per_s": [2.95, 1.66], "at_300_k_w_per_m_k": 0.38, "at_high_temperature_w_per_m_k": 0.39}, "thermodynamics": {"method": "Our harmonic sums over the same r²SCAN+rVV10 modes of our DFT code, at constant volume.", "known_error": "They weren't checked against measurements. They leave out anharmonicity, expansion, the glass transition and the configurational entropy.", "heat_capacity_j_per_g_k": {"100 K": 0.227, "150 K": 0.28, "200 K": 0.309, "250 K": 0.325, "300 K": 0.335, "400 K": 0.346, "500 K": 0.351, "600 K": 0.354}, "vibrational_entropy_at_300_k_j_per_k_and_mole_of_atoms": 36.6, "zero_point_energy_mev_per_atom": 32.0}, "vibrations": {"method": "Our sums over the same harmonic r²SCAN+rVV10 modes and Allen–Feldman diffusivities of our DFT code, with the cells pooled. A participation ratio is 1 where all atoms share a mode's energy equally.", "known_error": "They weren't checked against measurements. In four cells of various glasses, VASP's wavenumbers agreed within about 5 cm⁻¹ (root mean square). So small a cell describes the lowest band poorly, and overstates a localised mode's participation ratio.", "columns": ["per cent of the modes", "their mean diffusivity in mm²/s", "per cent of the conductivity at 300 K", "their mean participation ratio at Γ", "per cent of the infrared intensity at Γ, by the Born charges of cells 2 and 5"], "by_wavenumber_per_cm": {"0 to 50": [10.7, 0.381, 34.2, 0.35, 0.9], "50 to 100": [22.3, 0.208, 38.3, 0.44, 4.0], "100 to 150": [18.2, 0.115, 17.1, 0.36, 9.0], "150 to 200": [12.4, 0.047, 4.6, 0.21, 8.8], "200 to 250": [12.1, 0.027, 2.5, 0.13, 10.3], "250 to 300": [7.5, 0.022, 1.2, 0.09, 15.6], "300 to 350": [6.9, 0.019, 0.9, 0.07, 21.7], "350 to 400": [8.1, 0.02, 1.0, 0.07, 24.6], "400 to 450": [1.8, 0.01, 0.1, 0.05, 5.2]}}, "run_times": ["r²SCAN+rVV10 relaxation, perturbation theory and Allen–Feldman sums in our DFT code, 4 runs (97 to 103 atoms): 564 to 711 s each on 16 vCPUs (AMD EPYC).", "r²SCAN+rVV10 relaxation, perturbation theory with a field and Allen–Feldman sums in our DFT code, 2 runs (97 to 103 atoms): 831 to 837 s each on 16 vCPUs (AMD EPYC, Intel Xeon)."]}